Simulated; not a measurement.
{"formula": "BaCaZr2O6", "space_group": "P4/mmm", "property": "band gap", "method": {"name": "HSE06, without phonons or spin–orbit coupling, but for the values that name the coupling", "program": "dft", "known_error": "In our tests on crystals other than halides to which it gave 4 to 6 eV, HSE06 missed 14 measured band gaps by 0.4 eV on average, nearly always too narrow, and 28 edges of absorption by as much, either way."}, "caution": "The crystal's structure or ground state is in some doubt; see the notes after the results.", "structure": {"cell": {"a": 4.158, "c": 8.312}, "sites": [["Ba", "1a", 0, 0, 0], ["Ca", "1b", 0, 0, 0.5], ["Zr", "2h", 0.5, 0.5, 0.2556], ["O", "1c", 0.5, 0.5, 0], ["O", "1d", 0.5, 0.5, 0.5], ["O", "4i", 0, 0.5, 0.2608]], "relaxed_in": "r²SCAN", "starting_structure": "a calculated one from the Materials Project"}, "values": {"band_gap_eV": 4.78, "gap_type": "indirect", "valence_top_at": "M", "conduction_bottom_at": "Γ", "least_direct_gap_eV": 5.17, "least_direct_gap_at": "Γ", "band_gap_with_spin_orbit_eV": 4.75}, "ground_state": {"method": "r²SCAN", "program": "dft", "energy_above_hull_meV_per_atom": 98, "band_gap_eV": 3.81, "magnetic_order": "none"}, "notes_on_the_results": {"notes": ["The gap with spin–orbit coupling is HSE06's, less the 0.03 eV that the coupling takes from the gap in r²SCAN on this structure.", "The remaining notes are on the crystal's structure and ground state.", "Another structure of this formula, one from the Materials Project in space group Imm2, lies 54 meV per atom below the crystal."]}, "run_times": {"this_property": ["HSE06 single point with band energies (10 atoms, 75 k-points, bands at 5 k-points): 13 s on 16 vCPUs (Intel Xeon).", "r²SCAN+SOC single point with band energies (10 atoms, 64 k-points, with a search for the band edges over many further k-points): 9 s on 16 vCPUs (Intel Xeon).", "Together these used 5.9 vCPU-minutes.", "Of these, the runs added for a study of the band edges with spin–orbit coupling (methods run: r²SCAN+SOC) used 2.4 vCPU-minutes.", "A calculation may also rest on runs that weren't added for it."]}}